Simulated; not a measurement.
{"formula": "Na3CePu2Se6", "space_group": "C2/m", "property": "magnetic ordering temperature, exchange couplings and magnons", "method": {"name": "r²SCAN linear response, with a classical Monte Carlo", "program": "The DFT code and UppASD 6.0.2", "known_error": "Our tests had too few crystals with such spins to give its error."}, "notes": ["These values belong to the calculated collinear order, which may well not be the real one, and another order would have others.", "Because of the f moments of Ce and Pu, none of the figures below is given as a value.", "The spins are turned slightly, with all the electrons free to relax, and the energy is mapped on E = −Σ J e·e over pairs of unit vectors, so a positive J favours parallel spins.", "The response is on a k-mesh of 48 points, with 252 empty bands and a smearing of 0.05 eV.", "The Curie–Weiss temperature is much rougher than an ordering temperature, and can have the wrong sign where couplings compete.", "The remaining notes are on the crystal's structure and ground state.", "r²SCAN leaves the 4f electron of trivalent Ce at the Fermi level, which can make an insulator a metal. A partly filled 4f shell has several states in r²SCAN, and a calculation can end in one that is up to 0.1 eV per atom above the lowest.", "A partly filled 5f shell has several states in r²SCAN, and a calculation can end in one that is up to 0.1 eV per atom above the lowest, with another gap and another ranking of the magnetic orders.", "r²SCAN puts the filled 5f levels of plutonium too high and the empty ones too low, so the real gap may be much wider than r²SCAN's.", "r²SCAN+rVV10 can choose the wrong magnetic order, or give one to a crystal that really has none."], "caution": "Some of these results are doubtful; see the notes after them.", "structure": {"cell": {"a": 7.392, "b": 12.725, "c": 7.244, "beta": 109.72}, "sites": [["Na", "2a", 0, 0, 0], ["Na", "4g", 0, 0.3337, 0], ["Ce", "2d", 0, 0.5, 0.5], ["Pu", "4h", 0, 0.1667, 0.5], ["Se", "4i", 0.2419, 0, 0.7378], ["Se", "8j", 0.2474, 0.3313, 0.7378]], "relaxed_in": "r²SCAN+rVV10", "starting_structure": "a calculated one from the Alexandria database"}, "values": {"neel_temperature_K": null}, "ground_state": {"method": "r²SCAN+rVV10", "program": "dft", "energy_above_hull_meV_per_atom": 0, "magnetic_order": "antiferromagnetic"}, "notes_on_the_results": {"notes": ["In this calculation it is an insulator, with a gap of 0.38 eV. That is judged on a k-mesh, between whose points so narrow a gap may close. Its spins are Ce 1.01 and Pu 4.99 μB, with what they induce around them. Spin–orbit coupling is left out, and the functional describes the f moments of Ce and Pu badly, so what follows may be far from the truth.", "The chief couplings in meV, each with the first atom's number of such neighbours and how their spins lie: Ce–Pu +0.72 (2 at 4.24 Å, opposed), +1.18 (4 at 4.26 Å, parallel); Pu–Pu +5.38 (1 at 4.24 Å, parallel), +0.55 (2 at 4.26 Å, opposed), +0.04 (4 at 7.25 Å, half opposed).", "All of one atom's couplings add up to: Ce +3.28, Pu +5.93 meV. In such a sum each counts as positive where it favours this order. The model fades them out between 7 and 14 Å, and each sum is of the faded ones, though the chief couplings are given whole. In the model, parallel spins lie 1.8 meV per spin below this order, with the structure held.", "Cooled in UppASD, the model ends in another collinear order, 1.8 meV per spin below this order. That gain is 41.5% of the cooled state's energy. In that state the Ce–Pu pairs at 4.24 Å that are opposed in this order have a mean cosine of +1.00, and the Pu–Pu pairs at 4.26 Å that are opposed in this order have a mean cosine of +1.00.", "In a classical Monte Carlo (UppASD) the cooled state orders at 16 K, against 34 K in mean field. That state isn't the collinear order that was calculated. Couplings from small turns may not hold so far from the calculated order, so they suggest only that turning some spins would lower it. In one direction its order has next to no stiffness, since its layers or chains are hardly coupled or since couplings cancel, and a lone layer or chain of such spins never quite orders. So the Monte Carlo's figure is only an estimate: the temperature at which the order spreads across the finite sample that was simulated, or across one of its layers. Whether and where the real crystal orders would depend on its anisotropy and on quantum fluctuations, which are left out. The Curie–Weiss temperature is +29 K for these classical spins.", "In our tests this response put near neighbours' couplings up to about 4 meV too far in favour of the order that it started from. With couplings as weak as these, that can decide whether the order is stable, and raise its temperature and its magnons' energies and speeds.", "With the same couplings, quantum spins that all had one S would have mean-field and Curie–Weiss temperatures (S + 1)/S times as large as these classical ones. But the model's moments differ in size, and if the real spins do too, no such factor holds.", "The remaining notes are on the crystal's structure and ground state.", "The ground state's moments on plutonium are the spins alone, without the orbital moments that spin–orbit coupling brings. The real moments on plutonium, and their order, may be quite different, or they may vanish.", "The ground state's band edges weren't searched for again with spin–orbit coupling, so its gap with that may be too wide."]}, "run_times": {"this_property": ["r²SCAN single point (24 atoms, 32 k-points, spin-polarised, light settings): 93 s on 16 vCPUs (Intel Xeon).", "r²SCAN single point with exchange couplings (24 atoms, 48 k-points, spin-polarised): 8.7 min on 32 vCPUs (AMD EPYC).", "UppASD, classical Heisenberg Monte Carlo temperature scan with the model's ground state (6 spins and 288 couplings per cell, supercells of some thousands of spins): 50 s on 16 vCPUs (AMD EPYC).", "Together these used 5.3 vCPU-hours."]}}